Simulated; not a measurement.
{"formula": "NiS2", "space_group": "Pa-3", "property": "the elastic constants, and the bulk, shear and Young's moduli", "method": {"name": "small strains, starting from the crystal as relaxed in PBE+U (U = 6.2 eV on Ni)", "program": "our DFT code", "run_in": "PBE+U", "as_run": ["Our DFT code strained the relaxed crystal, in PBE+U."], "in_general": "The cell is strained slightly along each independent direction, its atoms are relaxed, and the elastic constants are read from the stresses, in the ground state's own method and magnetic order. The moduli are Hill's means for a dense polycrystal at 0 K. They say how a perfect crystal gives at first, and nothing of when it yields or breaks. Our DFT code, VASP or ABINIT gives the forces and stresses, and our own scripts fit the constants to them. Outside our DFT code they also relax the atoms, and they correct VASP's stress for its cutoff."}, "notes": ["Our DFT code strained the relaxed crystal, in PBE+U."], "structure": {"cell": {"a": 5.83}, "sites": [["Ni", "4a", 0, 0, 0], ["S", "8c", 0.3969, 0.3969, 0.3969]], "relaxed_in": "PBE+U (U = 6.2 eV on Ni)", "starting_structure": "a measured one from the Crystallography Open Database"}, "values": {"bulk_modulus_in_GPa": 76, "shear_modulus_in_GPa": 53, "Young's_modulus_in_GPa": 129}, "notes_on_the_results": {"notes": ["Elastic constants in GPa (atoms relaxed under strains of about 1%, averaged over magnetic domains): C₁₁ = 141, C₁₂ = 43.4, C₄₄ = 55.6.", "A polycrystal, by Hill's mean: bulk modulus 76.0 GPa, shear modulus 52.8 GPa, Young's modulus 129 GPa, Poisson's ratio 0.22."]}, "run_times": {"this_calculation": ["Our DFT code, PBE+U relaxation in a fixed cell for the elastic constants, 5 runs (24 atoms, 4×4×4 k-mesh, spin-polarised): from 23 s (1 step) to 3.3 min (4 steps) on 16 vCPUs, summing to 6.5 min."]}}